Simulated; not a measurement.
{"formula": "BaSrCa2In4", "space_group": "R-3m", "property": "relaxed structure and formation energy", "method": {"name": "r²SCAN", "program": "dft", "known_error": "On alloys and other crystals with few anions or none in our tests, it missed measured formation enthalpies by 0.05 eV per atom and volumes by 1.5% on average. Its competing phases and elements may have used any of our builds. Put on one zero, their energies agreed within 0.13 meV per atom in nine of ten, but about one magnetic run in fifty ended in another state."}, "notes": ["A learned potential took the relaxation's first steps, and DFT finished it. No distortion of lower symmetry was looked for, except any that an order of spins or orbitals brings, so the crystal may be unstable against one.", "The hull is built from a list of measured and predicted phases of these elements, in the same method. Most of those were relaxed by a learned potential and then loosely by DFT, which in a few left the potential's cell as it was.", "The states at the Fermi level are averaged over about 0.1 eV.", "A label such as In1 counts that element's sites, in the structure's order.", "The formation energy is relative to bcc Ba, fcc Sr (ferromagnetic in r²SCAN, unlike the real metal; the moments lower that metal by about 8 meV per Sr atom), fcc Ca and tetragonal In.", "Our list of phases has no other structure of this formula, so none was compared."], "structure": {"cell": {"a": 5.671, "c": 27.746}, "sites": [["Ba", "3a", 0, 0, 0], ["Sr", "3b", 0, 0, 0.5], ["Ca", "6c", 0, 0, 0.2495], ["In", "6c", 0, 0, 0.1266], ["In", "6c", 0, 0, 0.3775]], "relaxed_in": "r²SCAN", "before_relaxation": {"source": "a calculated one from the Alexandria database", "space_group": "R-3m", "cell": {"a": 5.697, "c": 27.854}, "sites": [["Ba", "3a", 0, 0, 0], ["Sr", "3b", 0, 0, 0.5], ["Ca", "6c", 0, 0, 0.2494], ["In", "6c", 0, 0, 0.1271], ["In", "6c", 0, 0, 0.3768]]}}, "values": {"formation_energy_eV_per_atom": -0.527, "energy_above_hull_meV_per_atom": 52, "cohesive_energy_eV_per_atom": 2.73, "band_gap_eV": 0.0, "states_at_fermi_level_per_eV_per_atom": 0.47, "unenhanced_sommerfeld_coefficient_mJ_per_K2_per_mol_of_atoms": 1.11, "density_g_per_cm3": 4.93, "volume_Å3_per_atom": 32.2, "magnetic_order": "none", "dimensions_of_bonding": 3, "is_polar": false, "nearest_neighbours_Å": {"Sr–In": 3.4, "Ca–In": 3.41, "Ba–In": 3.5}, "neighbours": {"Ba": "8 In (6 at 3.50 and 2 at 3.51 Å) and 6 Ca at 4.02 Å", "Sr": "8 In (2 at 3.40 and 6 at 3.46 Å) and 6 Ca at 4.00 Å", "Ca": "8 In at 3.41 to 3.55 Å, 3 Sr at 4.00 Å and 3 Ba at 4.02 Å", "In1": "4 Ca (1 at 3.41 and 3 at 3.48 Å), 3 Sr at 3.46 Å and 1 Ba at 3.51 Å", "In2": "1 Sr at 3.40 Å, 4 Ca (3 at 3.45 and 1 at 3.55 Å) and 3 Ba at 3.50 Å"}, "shortest_distances_of_other_pairs_Å": {"In–In": 3.96}, "lowest_mixture_of_other_formulas": [{"formula": "CaIn", "space_group": "I4/mmm", "share_of_atoms": 0.5, "formation_energy_eV_per_atom": -0.586, "structure_is_from": "the Materials Project"}, {"formula": "BaIn", "space_group": "Cmcm", "share_of_atoms": 0.25, "formation_energy_eV_per_atom": -0.579, "structure_is_from": "the Materials Project"}, {"formula": "SrIn", "space_group": "Fdd2", "share_of_atoms": 0.25, "formation_energy_eV_per_atom": -0.564, "structure_is_from": "the Materials Project"}], "energy_above_that_mixture_meV_per_atom": 52}, "notes_on_the_results": {"notes": ["No moments survive from a start with parallel spins."]}, "run_times": {"relaxation_and_ground_state": ["The learned potential PET-MAD, first guess at the structure, which DFT may not use (8 atoms): 10 s on 4 vCPUs (AMD EPYC).", "r²SCAN single point, 4 runs (8 atoms): from 10 s (196 k-points, light settings) to 17 s (196 k-points, spin-polarised, light settings) on 4 vCPUs (AMD EPYC), summing to 57 s.", "r²SCAN relaxation (8 atoms, 196 k-points, 4 steps): 8 s on 16 vCPUs (AMD EPYC).", "r²SCAN single point with band energies (8 atoms, 196 k-points, bands at 98 k-points): 11 s on 16 vCPUs (AMD EPYC).", "Together these used 9.5 vCPU-minutes."]}}